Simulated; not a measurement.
{"formula": "Fr2CuTaS4", "space_group": "Fddd", "property": "electric field gradients and quadrupole couplings", "method": {"name": "r²SCAN+rVV10", "program": "dft", "known_error": "In our tests on 74 crystals, 83 quadrupole couplings of various elements lay typically 10% from the measured ones, and within 25% four times in five, though small ones can be far off."}, "notes": ["The gradients are for atoms at rest. Vzz is the tensor's principal value of largest size. A coupling is the size of eQVzz/h, for the isotope's tabulated quadrupole moment Q (Stone, IAEA, INDC(NDS)-0833, 2021).", "Spin–orbit coupling is left out, which can move the gradients at and beside Ta. In our tests it moved some heavy elements' by next to nothing, and Bi's in Bi₂Se₃ by over half.", "We haven't compared a gradient at Fr with measurement, so the known error doesn't cover it.", "The remaining notes are on the crystal's structure and ground state.", "Nearly all the compounds of Fr from which the hull is built are copies of like elements' compounds, so a missing competing phase is likelier than usual.", "r²SCAN+rVV10 puts Cu's and Ag's filled d levels too high, so such a compound's gap is typically 0.6 to 1.1 eV too narrow, and can close."], "caution": "Some of these results are doubtful; see the notes after them.", "structure": {"origin_choice": 2, "cell": {"a": 5.6, "b": 14.335, "c": 24.71}, "sites": [["Fr", "16g", 0.125, 0.125, 0.3005], ["Cu", "8a", 0.125, 0.125, 0.125], ["Ta", "8b", 0.125, 0.125, 0.625], ["S", "32h", 0.119, 0.283, 0.8235]], "relaxed_in": "r²SCAN+rVV10", "starting_structure": "a guess, made by putting other elements into another crystal's structure, with its cell estimated from like compounds, by learned potentials and a fit to DFT's volumes"}, "values": {"sites": {"Fr": {"Vzz_1e21_V_per_m2": -10.9, "asymmetry": 0.9}, "Cu": {"Vzz_1e21_V_per_m2": -1.39, "asymmetry": 0.18, "Vzz_axis": "along a", "isotope": "63Cu", "quadrupole_coupling_size_MHz": 7.38, "highest_NQR_line_MHz": 3.71}, "Ta": {"Vzz_1e21_V_per_m2": -13.2, "asymmetry": 0.46, "isotope": "181Ta", "quadrupole_coupling_size_MHz": 1015, "highest_NQR_line_MHz": 213}, "S": {"Vzz_1e21_V_per_m2": 3.92, "asymmetry": 0.37, "isotope": "33S", "quadrupole_coupling_size_MHz": 6.58, "highest_NQR_line_MHz": 3.36}}}, "ground_state": {"method": "r²SCAN+rVV10", "program": "dft", "energy_above_hull_meV_per_atom": 0, "magnetic_order": "none"}, "notes_on_the_results": {"notes": ["By Löwdin's projections, Cu's d orbitals hold 9.73 electrons, and dxy + dx²−y² − (dxz + dyz)/2 − dz² is +0.03, with z along the axis of Vzz. These counts move charge from anions to cations, so they compare only between sites with like neighbours, and to about 0.03 electron. A positive imbalance makes Vzz more positive, but uneven p orbitals, which aren't counted, often outweigh it.", "Where the asymmetry is near 1, Vzz's sign and axis say little."]}, "run_times": {"this_property": ["r²SCAN+rVV10 single point with electric field gradients (16 atoms, 80 k-points): 38 s on 16 vCPUs (Intel Xeon).", "r²SCAN+rVV10 single point (16 atoms, 80 k-points): 37 s on 16 vCPUs (Intel Xeon).", "Together these used 20 vCPU-minutes."]}}